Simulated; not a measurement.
{"material": "amorphous Al₀.₈Ta₀.₂O₁.₇ on monolayer WS₂", "family": "amorphous insulators on monolayer channels", "design": {"channel": "WS2", "host": "Al", "guest": "Ta", "share": 0.2, "nitrogen": 0}, "what": "one cell of amorphous Al₀.₈Ta₀.₂O₁.₇", "formula": "Al35Ta9O75", "method": "Quenched from the melt with the learned potential PET-MAD, which also gave the vibrations, and relaxed with its cell in r²SCAN (our DFT code). The gap with vibrations is from one snapshot, so its difference from the gap at rest is noisy. A gap is at Γ. It passes over one filled level for every 20 anions, and up to as many empty ones that are spread over fewer than ten atoms. The number of empty levels that are passed over is 2 in r²SCAN, 3 in HSE06, and in dielectric-dependent PBE0 3 at rest and 1 in the snapshot. So those four gaps may not all end on the same level. With 1 empty level passed over in each, and the same filled ones, the gaps would be 4.02, 5.15, 6.76 and 6.84 eV. Our DFT code is version 0.2.0, and VASP is version 6.6.1, in our patched build r10. PET-MAD gives forces in two ways, as the gradient of its energy and by a quicker direct prediction, which needn't agree with it. This cell was quenched with the gradient, and the glasses in the method's own check against measurements with the direct forces. The optical permittivity is from r²SCAN in VASP.", "check_against_measurements": {"summary": "This method failed its check, against 20 barriers for holes by photoemission on MoS₂ and WS₂ of one or more layers. A change of insulator was 1.31 eV off (root mean square), where 0.5 was allowed and predicting no change gives 1.28. The values were 1.0 eV off, and the worst, one each of TiO₂ and ZnO, 2.5 eV. Three changes of channel on silica were 0.95 eV off, against 0.57. Six conduction edges by internal photoemission were from 0.4 eV too low to 1.4 eV too high. These figures are from before hydrogen was tethered to the anions in the melt. The channel's gap, which the barrier for electrons subtracts, is unchecked, as are the density, the permittivity and the bonds.", "properties": {}}, "caveats": ["By our own rule, a cell is partly crystallised if its cations' strongest Bragg peak is over half a perfect crystal's. Glassy ones have 0.15 to 0.4 of it, and some lie between.", "The hybrid's gaps of these glasses can miss those of real films by about 2 eV either way. Silica's is 9.9 eV against a measured 8.9 (Afanas'ev and Stesmans, 2000)."], "quench_ps": 14.1, "partly_crystallised": false, "density_g_cm3": 4.179, "optical_permittivity_zz": 2.975, "gap_ev": {"r2scan": 4.154, "hse06": 5.563, "dielectric_dependent_pbe0": 7.183, "dielectric_dependent_pbe0_with_vibrations": 6.843}, "cations": {"Al": {"anions_around": 4.371, "median_bond_angstrom": 1.791}, "Ta": {"anions_around": 5.778, "median_bond_angstrom": 1.96}}, "largest_force_left_ev_angstrom": 0.031, "structure_from_learned_potential": {"lattice_angstrom": [[11.459, 0.0, 0.0], [0.0, 11.459, 0.0], [0.0, 0.0, 11.459]], "sites_fractional": [["O", 0.1064, 0.9038, 0.5624], ["O", 0.8663, 0.8404, 0.6984], ["O", 0.7149, 0.7497, 0.8744], ["O", 0.2942, 0.9016, 0.406], ["Al", 0.1577, 0.1914, 0.2419], ["Al", 0.539, 0.9621, 0.6233], ["Al", 0.4618, 0.2217, 0.723], ["Al", 0.0537, 0.3581, 0.4125], ["O", 0.265, 0.2902, 0.2114], ["O", 0.0391, 0.8107, 0.8698], ["O", 0.8683, 0.6491, 0.2441], ["Al", 0.9479, 0.3284, 0.771], ["Ta", 0.8737, 0.8257, 0.872], ["O", 0.3124, 0.2149, 0.7734], ["Al", 0.7034, 0.3167, 0.8159], ["Al", 0.8013, 0.7446, 0.1428], ["Al", 0.5558, 0.174, 0.4694], ["O", 0.2605, 0.6663, 0.543], ["O", 0.4408, 0.7294, 0.8247], ["Al", 0.3193, 0.9403, 0.254], ["O", 0.4959, 0.2319, 0.1241], ["Al", 0.0784, 0.2316, 0.9299], ["O", 0.2562, 0.5117, 0.116], ["Al", 0.5845, 0.5863, 0.0913], ["O", 0.6367, 0.5173, 0.2318], ["O", 0.4268, 0.3144, 0.5876], ["Al", 0.2242, 0.4917, 0.968], ["O", 0.211, 0.3457, 0.4235], ["O", 0.715, 0.2224, 0.9335], ["O", 0.5147, 0.1122, 0.613], ["O", 0.2403, 0.9959, 0.729], ["O", 0.0831, 0.452, 0.2753], ["O", 0.0655, 0.1632, 0.1139], ["Al", 0.2715, 0.0768, 0.8532], ["O", 0.5007, 0.5374, 0.675], ["O", 0.2164, 0.0495, 0.2261], ["O", 0.1066, 0.592, 0.9249], ["O", 0.5227, 0.8149, 0.0055], ["O", 0.8271, 0.9744, 0.921], ["Al", 0.7897, 0.5044, 0.2387], ["Al", 0.3097, 0.6523, 0.1567], ["Al", 0.7413, 0.5888, 0.9132], ["O", 0.5739, 0.5658, 0.9341], ["Ta", 0.7788, 0.01, 0.4156], ["O", 0.0282, 0.2285, 0.3191], ["O", 0.061, 0.7291, 0.4138], ["O", 0.6455, 0.7096, 0.6121], ["O", 0.2553, 0.5984, 0.3156], ["Al", 0.8177, 0.319, 0.0183], ["O", 0.8722, 0.4922, 0.3743], ["Al", 0.5422, 0.6244, 0.5537], ["Al", 0.9342, 0.1576, 0.2095], ["Ta", 0.4646, 0.108, 0.0221], ["O", 0.9134, 0.7869, 0.0455], ["O", 0.0807, 0.2579, 0.7641], ["O", 0.7608, 0.4336, 0.9001], ["O", 0.4679, 0.6837, 0.4167], ["O", 0.3421, 0.4946, 0.8746], ["Al", 0.459, 0.5697, 0.8212], ["Al", 0.3236, 0.2641, 0.4862], ["O", 0.1331, 0.9005, 0.0706], ["Ta", 0.0902, 0.7538, 0.0236], ["O", 0.4469, 0.9749, 0.172], ["Al", 0.5753, 0.804, 0.8555], ["O", 0.0586, 0.5133, 0.4836], ["O", 0.8327, 0.1738, 0.099], ["O", 0.3009, 0.1291, 0.0267], ["O", 0.4631, 0.6269, 0.1745], ["O", 0.8358, 0.4021, 0.1422], ["Al", 0.2167, 0.3378, 0.7764], ["O", 0.6134, 0.9045, 0.7463], ["O", 0.4934, 0.1521, 0.8712], ["O", 0.4063, 0.8985, 0.5925], ["Al", 0.4171, 0.2828, 0.2429], ["Al", 0.3755, 0.8114, 0.9432], ["O", 0.4333, 0.2128, 0.3802], ["O", 0.5597, 0.4986, 0.4642], ["Al", 0.7544, 0.0885, 0.9967], ["O", 0.1277, 0.0863, 0.9167], ["O", 0.9308, 0.3307, 0.5183], ["O", 0.201, 0.4541, 0.6835], ["O", 0.4086, 0.4297, 0.2879], ["O", 0.0806, 0.6725, 0.1721], ["Al", 0.5768, 0.9008, 0.1243], ["Al", 0.5105, 0.5402, 0.3206], ["O", 0.6656, 0.932, 0.536], ["Ta", 0.2591, 0.9756, 0.574], ["Al", 0.1577, 0.5647, 0.5962], ["Al", 0.167, 0.05, 0.0656], ["Al", 0.5684, 0.402, 0.5945], ["O", 0.2709, 0.7259, 0.0164], ["O", 0.8748, 0.6596, 0.5487], ["O", 0.6553, 0.28, 0.5165], ["Ta", 0.3108, 0.7299, 0.4051], ["Al", 0.0145, 0.5968, 0.7979], ["O", 0.7334, 0.4588, 0.6058], ["O", 0.3645, 0.9603, 0.9183], ["Al", 0.7197, 0.8326, 0.6403], ["O", 0.3052, 0.7883, 0.2334], ["O", 0.1798, 0.3488, 0.9338], ["O", 0.8746, 0.0402, 0.2861], ["O", 0.6375, 0.0839, 0.3757], ["O", 0.8827, 0.641, 0.8598], ["Al", 0.2467, 0.4416, 0.2628], ["Ta", 0.8771, 0.499, 0.5531], ["O", 0.6948, 0.838, 0.1925], ["O", 0.733, 0.6282, 0.0668], ["O", 0.0666, 0.6724, 0.6707], ["Ta", 0.9851, 0.7938, 0.5542], ["O", 0.8161, 0.2677, 0.718], ["O", 0.576, 0.3273, 0.7394], ["Al", 0.8007, 0.2543, 0.5642], ["Ta", 0.0184, 0.602, 0.3142], ["O", 0.9421, 0.3009, 0.9265], ["O", 0.8351, 0.113, 0.5209], ["O", 0.8729, 0.8735, 0.4679], ["O", 0.2611, 0.1271, 0.5202], ["O", 0.9552, 0.4737, 0.7143], ["O", 0.6217, 0.0258, 0.0435]]}, "structure_after_r2scan": {"lattice_angstrom": [[11.409, 0.017, 0.115], [0.017, 11.707, 0.202], [0.115, 0.202, 11.229]], "sites_fractional": [["O", 0.1013, 0.8965, 0.5439], ["O", 0.8628, 0.8346, 0.6969], ["O", 0.7109, 0.7564, 0.8923], ["O", 0.3053, 0.8911, 0.4091], ["Al", 0.1686, 0.1828, 0.2541], ["Al", 0.5356, 0.9713, 0.6208], ["Al", 0.4665, 0.2175, 0.7249], ["Al", 0.0572, 0.3576, 0.4179], ["O", 0.2699, 0.2873, 0.2181], ["O", 0.0357, 0.8072, 0.8653], ["O", 0.862, 0.6399, 0.2469], ["Al", 0.9513, 0.3293, 0.7792], ["Ta", 0.8669, 0.8281, 0.871], ["O", 0.3133, 0.2086, 0.77], ["Al", 0.7024, 0.3192, 0.8237], ["Al", 0.7958, 0.7313, 0.1393], ["Al", 0.5712, 0.1888, 0.4683], ["O", 0.2602, 0.6624, 0.5473], ["O", 0.4481, 0.7308, 0.8171], ["Al", 0.3214, 0.9335, 0.2541], ["O", 0.4997, 0.2463, 0.1142], ["Al", 0.083, 0.236, 0.9485], ["O", 0.2546, 0.5119, 0.1178], ["Al", 0.5855, 0.5765, 0.0922], ["O", 0.6323, 0.5056, 0.2324], ["O", 0.4314, 0.3145, 0.5871], ["Al", 0.222, 0.4923, 0.968], ["O", 0.2165, 0.357, 0.4277], ["O", 0.7155, 0.2225, 0.9443], ["O", 0.5272, 0.12, 0.6113], ["O", 0.1812, 0.0357, 0.6946], ["O", 0.0796, 0.4513, 0.2774], ["O", 0.078, 0.1687, 0.1195], ["Al", 0.2475, 0.0699, 0.8263], ["O", 0.5046, 0.5381, 0.6758], ["O", 0.2138, 0.0395, 0.234], ["O", 0.1017, 0.5891, 0.9275], ["O", 0.505, 0.8476, 0.9869], ["O", 0.8286, 0.9764, 0.9184], ["Al", 0.7866, 0.4955, 0.2425], ["Al", 0.3081, 0.651, 0.1528], ["Al", 0.7413, 0.5845, 0.9133], ["O", 0.5773, 0.5676, 0.9327], ["Ta", 0.7835, 0.0187, 0.4198], ["O", 0.037, 0.228, 0.3282], ["O", 0.0552, 0.7269, 0.4087], ["O", 0.6477, 0.7153, 0.5966], ["O", 0.2542, 0.5966, 0.3157], ["Al", 0.8177, 0.3151, 0.0277], ["O", 0.8665, 0.4854, 0.3817], ["Al", 0.5493, 0.6224, 0.55], ["Al", 0.9441, 0.1621, 0.2162], ["Ta", 0.4774, 0.1144, 0.03], ["O", 0.9098, 0.7809, 0.0449], ["O", 0.0826, 0.2589, 0.7705], ["O", 0.7599, 0.4309, 0.9077], ["O", 0.4673, 0.6772, 0.4135], ["O", 0.3448, 0.5081, 0.8807], ["Al", 0.4627, 0.5758, 0.8212], ["Al", 0.332, 0.2699, 0.4802], ["O", 0.1251, 0.8998, 0.0724], ["Ta", 0.0895, 0.7571, 0.0213], ["O", 0.4533, 0.974, 0.1805], ["Al", 0.5767, 0.8109, 0.8487], ["O", 0.0577, 0.5128, 0.4862], ["O", 0.8439, 0.1667, 0.1025], ["O", 0.3168, 0.1004, 0.0364], ["O", 0.4633, 0.6264, 0.1699], ["O", 0.8337, 0.3857, 0.1583], ["Al", 0.2179, 0.3318, 0.7762], ["O", 0.6199, 0.9032, 0.7316], ["O", 0.4997, 0.1388, 0.8689], ["O", 0.3885, 0.9341, 0.6143], ["Al", 0.4234, 0.2924, 0.2386], ["Al", 0.3633, 0.8146, 0.9209], ["O", 0.4502, 0.225, 0.3776], ["O", 0.5645, 0.498, 0.4646], ["Al", 0.7632, 0.0878, 0.0009], ["O", 0.129, 0.0946, 0.9252], ["O", 0.9363, 0.3297, 0.5283], ["O", 0.2061, 0.4521, 0.6866], ["O", 0.4069, 0.4322, 0.2882], ["O", 0.0777, 0.6692, 0.1719], ["Al", 0.5729, 0.8974, 0.118], ["Al", 0.5075, 0.5391, 0.3219], ["O", 0.6475, 0.9384, 0.5139], ["Ta", 0.2452, 0.9889, 0.5572], ["Al", 0.1565, 0.5605, 0.5983], ["Al", 0.1713, 0.0441, 0.07], ["Al", 0.5714, 0.4044, 0.6004], ["O", 0.2675, 0.7267, 0.0107], ["O", 0.8757, 0.6529, 0.5451], ["O", 0.6688, 0.2883, 0.523], ["Ta", 0.3094, 0.7232, 0.4029], ["Al", 0.0095, 0.5961, 0.8026], ["O", 0.7294, 0.4659, 0.6218], ["O", 0.3124, 0.9421, 0.8711], ["Al", 0.7258, 0.8367, 0.6081], ["O", 0.303, 0.7862, 0.2286], ["O", 0.1887, 0.3482, 0.9372], ["O", 0.8941, 0.0398, 0.296], ["O", 0.6616, 0.1129, 0.3687], ["O", 0.8748, 0.6429, 0.8536], ["Al", 0.2449, 0.4402, 0.2676], ["Ta", 0.8742, 0.496, 0.5598], ["O", 0.6824, 0.8178, 0.1807], ["O", 0.7376, 0.611, 0.0699], ["O", 0.0638, 0.6706, 0.6696], ["Ta", 0.984, 0.786, 0.5541], ["O", 0.8195, 0.2702, 0.7284], ["O", 0.5741, 0.3257, 0.7473], ["Al", 0.8098, 0.2479, 0.5737], ["Ta", 0.0132, 0.5978, 0.316], ["O", 0.9474, 0.3068, 0.9382], ["O", 0.8379, 0.1072, 0.5371], ["O", 0.8501, 0.8663, 0.4829], ["O", 0.262, 0.1321, 0.4797], ["O", 0.9578, 0.4732, 0.7209], ["O", 0.6302, 0.0284, 0.0557]]}, "run_times": ["r²SCAN and HSE06 on the channel in our DFT code, 2 runs (3 to 12 atoms): 22 to 28 s each on 16 vCPUs (AMD EPYC, Intel Xeon).", "melt and quench of the film with PET-MAD, 16 runs (136 atoms): 1,854 to 2,427 s each on 4 vCPUs (AMD EPYC).", "relaxation of the sheet on the film with PET-MAD and D3, 16 runs (172 atoms): 475 to 859 s each on 4 vCPUs (AMD EPYC).", "r²SCAN+rVV10 relaxation of the stack in our DFT code, 16 runs (172 atoms): 51 to 138 s each on 16 vCPUs (AMD EPYC, Intel Xeon).", "melt, quench and vibrations of the glass with PET-MAD, on its energy's gradient, 6 runs (119 atoms): 4,141 to 4,448 s each on 4 vCPUs (AMD EPYC).", "r²SCAN relaxation of the glass in our DFT code, 6 runs (119 atoms): 109 to 292 s each on 16 vCPUs (AMD EPYC).", "levels of the glass in our DFT code, once with HSE06 and twice with dielectric-dependent PBE0, 6 runs (119 atoms): 168 to 453 s each on 16 vCPUs (AMD EPYC, Intel Xeon)."]}